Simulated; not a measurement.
{"formula": "Zr5Si3", "space_group": "P6_3/mcm", "property": "relaxed structure and ground state", "method": {"name": "revPBE", "program": "dft", "in_general": "The crystal is relaxed with density functional theory in a plane-wave PAW code, using revPBE, a GGA functional, with spin. DFT starts from a learned potential's guess (PET-MAD or PET-OMat) where that lies near the starting structure, and from the starting structure too where the guess goes far. A few collinear magnetic orders are tried wherever a moment survives, and the relaxation keeps the starting symmetry unless such an order lowers it. All this is at 0 K, for perfectly ordered crystals, without zero-point energy, spin–orbit coupling, a Hubbard U or long-range dispersion forces."}, "values": {"volume_Å3_per_atom": 19.57, "density_g_per_cm3": 5.73, "formation_energy_eV_per_atom": -0.818, "band_gap_eV": 0.0, "magnetic_order": "none"}, "structure": {"cell": {"a": 8.032, "c": 5.605}, "sites": [["Zr", "4d", "1/3", "2/3", 0], ["Zr", "6g", 0.254, 0, 0.25], ["Si", "6g", 0.6108, 0, 0.25]], "relaxed_in": "revPBE", "starting_structure": "a measured one from the Crystallography Open Database", "before_relaxation": {"space_group": "P6_3/mcm", "cell": {"a": 7.886, "c": 5.558}, "sites": [["Zr", "4d", "1/3", "2/3", 0], ["Zr", "6g", 0.25, 0, 0.25], ["Si", "6g", 0.61, 0, 0.25]]}}, "measured": ["Measured at an unlisted temperature: a = 7.886 Å and c = 5.558 Å (Monatshefte für Chemie 84, 677, 1953; COD 1540890). The relaxed volume is 4.6% larger. In the measured cell, the relaxed fractional coordinates put every atom within 0.04 Å of its measured place."], "notes_on_the_results": {"notes": ["Relaxed Zr₅Si₃: space group P6_3/mcm, 16 atoms in the primitive cell, 19.57 Å³ per atom, 5.73 g/cm³", "Neighbours: Zr1 has 8 Zr (2 at 2.80 and 6 at 3.35 Å) and 6 Si at 2.85 Å. Zr2 has 5 Si (2 at 2.75, 1 at 2.87 and 2 at 3.01 Å) and 10 Zr (4 at 3.35, 4 at 3.47 and 2 at 3.53 Å). Si has 9 Zr at 2.75 to 3.01 Å. The shortest Si–Si distance is 3.32 Å.", "Formation energy: −0.818 eV per atom, from hcp Zr (space group P6_3/mmc) and Si (space group Fd-3m).", "Magnetism: no moments. No lower state came from starting with parallel or opposed spins.", "Band gap (revPBE): none, so it is a metal. The density of states at the Fermi level, averaged over about 0.1 eV, is 0.42 per eV per atom."]}, "run_times": {"this_calculation": ["revPBE single point, 11 runs (16 atoms): from 6 s (200 k-points, light settings) to 49 s (175 k-points, spin-polarised, light settings) on 4 vCPUs, summing to 3.2 min.", "revPBE single point, 2 runs (32 atoms, spin-polarised, light settings): 21 s (126 k-points) and 33 s (100 k-points) on 16 vCPUs (AMD EPYC).", "revPBE relaxation (16 atoms, 175 k-points, 5 steps): 19 s on 16 vCPUs (Intel Xeon).", "revPBE single point with band energies (16 atoms, 175 k-points, bands at 78 k-points): 6 s on 16 vCPUs (AMD EPYC).", "Together these used 34 vCPU-minutes."]}}